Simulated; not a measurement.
{"formula": "Sc4RhCu2Al", "space_group": "R-3m", "property": "Bader charges", "method": {"name": "r²SCAN, with Bader's analysis of the density", "program": "our DFT code", "known_error": "In our tests on over 100 crystals, our DFT code's and VASP's mean charges of an element differed by 0.01 e in the median, and by about 0.3 e at most, in perchlorates, where our DFT code's match a calculation with all the electrons."}, "notes": ["A Bader charge is not an oxidation state: in a salt it's usually smaller, and in an alloy it also counts how the atoms share the space.", "Our own script averages the atoms' charges, and gives any maximum of the density on a bond between two like atoms of a non-metal or metalloid to those atoms.", "Electrons between the atoms, as in an electride, count as an atom's unless the density has a maximum there."], "values": {"mean_charges_e": {"Sc": 1.47, "Rh": -2.22, "Cu": -1.28, "Al": -1.11}, "mean_basin_volumes_Å3": {"Sc": 11.5, "Rh": 28.0, "Cu": 21.3, "Al": 23.8}}, "structure": {"cell": {"a": 4.622, "c": 22.749}, "sites": [["Sc", "6c", 0, 0, 0.1186], ["Sc", "6c", 0, 0, 0.3706], ["Rh", "3a", 0, 0, 0], ["Cu", "6c", 0, 0, 0.2412], ["Al", "3b", 0, 0, 0.5]], "relaxed_in": "r²SCAN", "starting_structure": "a calculated one from the Alexandria database"}, "ground_state": {"method": "r²SCAN", "program": "our DFT code", "energy_above_hull_meV_per_atom": 8, "magnetic_order": "none"}, "run_times": {"this_property": ["Our DFT code, r²SCAN single point with Bader charges (8 atoms, 784 k-points): 23 s on 4 vCPUs (AMD EPYC)."]}}